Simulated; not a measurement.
{"formula": "CaCoFeF6", "space_group": "P4_2nm", "property": "band gap", "method": {"name": "HSE06, without phonons or spin–orbit coupling", "program": "dft", "known_error": "In our tests on 44 magnetic insulators of 3d metals, HSE06 missed the measured gap, mostly an edge of absorption, by 0.7 eV on average, and was usually too wide."}, "notes": ["The least direct gap is taken within one spin.", "Excitations within a partly filled d shell can absorb light far below this gap.", "The remaining notes are on the crystal's structure and ground state.", "r²SCAN+U can choose the wrong magnetic order, or give one to a crystal that really has none."], "structure": {"cell": {"a": 4.874, "c": 9.98}, "sites": [["Ca", "2a", 0, 0, 0], ["Co", "2a", 0, 0, 0.3327], ["Fe", "2a", 0, 0, 0.6671], ["F", "4c", 0.1811, 0.1811, 0.4968], ["F", "4c", 0.2054, 0.2054, 0.1775], ["F", "4c", 0.2071, 0.2071, 0.8261]], "relaxed_in": "r²SCAN+U (U = 2.3 eV on Co and 2.5 eV on Fe)", "starting_structure": "a calculated one from the Alexandria database"}, "values": {"band_gap_eV": 3.67, "gap_type": "between opposite spins", "valence_top_at": "A", "conduction_bottom_at": "R", "least_direct_gap_eV": 4.08, "least_direct_gap_at": "Γ", "sizes_of_the_largest_moments_within_atomic_spheres_μB": {"Fe": 3.48, "Co": 2.65}}, "ground_state": {"method": "r²SCAN+U", "program": "dft", "energy_above_hull_meV_per_atom": 41, "band_gap_eV": 2.74, "magnetic_order": "ferrimagnetic"}, "notes_on_the_results": {"notes": ["The valence top is in the minority spin, and the conduction bottom in the other."]}, "run_times": {"this_property": ["HSE06 single point with band energies (18 atoms, 75 k-points, bands at 7 k-points, spin-polarised): 76 s on 16 vCPUs (AMD EPYC)."]}}